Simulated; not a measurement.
{"formula": "CuAsTe", "space_group": "Pnma", "property": "relaxed structure and formation energy", "method": {"name": "r²SCAN", "program": "dft", "known_error": "On compounds other than oxides and halides in our tests, it missed measured formation enthalpies by 0.06 eV per atom and volumes by 1.6% on average. Its competing phases and elements may have used one too. Put on one zero, their energies agreed within 0.13 meV per atom in nine of ten, but about one magnetic run in fifty ended in another state."}, "notes": ["A learned potential took the relaxation's first steps, and DFT finished it. No distortion of lower symmetry was looked for, except any that an order of spins or orbitals brings, so the crystal may be unstable against one.", "The values with spin–orbit coupling rest on a further run, with no atom moved. All the others leave it out.", "The hull is built from a list of measured and predicted phases of these elements, in the same method. Most of those were relaxed by a learned potential and then loosely by DFT, which in a few left the potential's cell as it was.", "In our tests the cohesive energies of 22 transition metals missed by 0.4 eV per atom on average, and a compound carries its elements' errors in proportion.", "The states at the Fermi level are averaged over about 0.1 eV.", "The formation energy is relative to fcc Cu, black As (not its usual form) and trigonal Te.", "Our list of phases has no other structure of this formula, so none was compared.", "The relaxed crystal is itself among the listed phases, one from the Materials Project.", "r²SCAN puts Cu's and Ag's filled d levels too high, so such a compound's gap is typically 0.6 to 1.1 eV too narrow, and can close."], "structure": {"cell": {"a": 12.345, "b": 4.21, "c": 5.704}, "sites": [["Cu", "4c", 0.1635, 0.25, 0.1125], ["As", "4c", 0.0173, 0.25, 0.3758], ["Te", "4c", 0.3353, 0.25, 0.3639]], "relaxed_in": "r²SCAN", "before_relaxation": {"source": "a calculated one from the Materials Project", "space_group": "Pnma", "cell": {"a": 12.342, "b": 4.192, "c": 5.724}, "sites": [["Cu", "4c", 0.1633, 0.25, 0.1106], ["As", "4c", 0.0177, 0.25, 0.3747], ["Te", "4c", 0.3349, 0.25, 0.3619]]}}, "values": {"formation_energy_eV_per_atom": -0.066, "energy_above_hull_meV_per_atom": 0, "cohesive_energy_eV_per_atom": 3.08, "band_gap_eV": 0.0, "states_at_fermi_level_per_eV_per_atom": 0.18, "unenhanced_sommerfeld_coefficient_mJ_per_K2_per_mol_of_atoms": 0.42, "density_g_per_cm3": 5.96, "volume_Å3_per_atom": 24.71, "magnetic_order": "none", "formation_energy_with_spin_orbit_eV_per_atom": -0.062, "band_gap_with_spin_orbit_eV": 0.0, "states_at_fermi_level_with_spin_orbit_per_eV_per_atom": 0.17, "dimensions_of_bonding": 3, "is_polar": false, "nearest_neighbours_Å": {"Cu–As": 2.35, "Cu–Te": 2.54}, "neighbours": {"Cu": "1 As at 2.35 Å and 3 Te (2 at 2.54 and 1 at 2.56 Å) [CuAsTe₃ tetrahedron]", "As": "1 Cu at 2.35 Å, 2 As at 2.57 Å and 1 Te at 2.63 Å", "Te": "3 Cu (2 at 2.54 and 1 at 2.56 Å) and 1 As at 2.63 Å"}, "lowest_mixture_of_other_formulas": [{"formula": "CuTe", "space_group": "C2/m", "share_of_atoms": 0.667, "formation_energy_eV_per_atom": -0.091, "structure_is_from": "our own calculations"}, {"formula": "As", "share_of_atoms": 0.333}], "energy_above_that_mixture_meV_per_atom": -5}, "notes_on_the_results": {"notes": ["The CuTe in the mixture lies 12 meV per atom below a measured form, which is in space group Pmmn (COD 1526237).", "No lower state came from starting with parallel spins.", "It has no gap, as the valence and conduction bands overlap, by at least 0.38 eV.", "With spin–orbit coupling it has no gap, as the valence and conduction bands overlap by at least 0.20 eV. Without it there is none, as they overlap by at least 0.38 eV. The two overlaps come from different k-points, so a change in them needn't all be the coupling's."]}, "run_times": {"relaxation_and_ground_state": ["The learned potential PET-MAD, first guess at the structure, which DFT may not use (12 atoms): 12 s on 4 vCPUs (Intel Xeon).", "r²SCAN single point, 3 runs (12 atoms): from 11 s (126 k-points, light settings) to 31 s (32 k-points, spin-polarised) on 4 vCPUs, summing to 68 s.", "r²SCAN single point, 2 runs (12 atoms, 126 k-points, spin-polarised, light settings): 3 s each on one H100 GPU.", "r²SCAN relaxation, 2 runs (12 atoms): 46 s (140 k-points, 6 steps) and 74 s (288 k-points, 5 steps) on 16 vCPUs (Intel Xeon).", "r²SCAN single point with band energies (12 atoms, 180 k-points, bands at 156 k-points): 3 s on one H100 GPU.", "r²SCAN single point with band energies, 3 runs (12 atoms, 180 k-points): from 19 s (bands at 29 k-points) to 71 s (bands at 442 k-points) on 16 vCPUs (Intel Xeon), summing to 1.9 min.", "r²SCAN single point with density of states (12 atoms, 64 k-points, 512-point k-mesh for the density of states): 3 s on one H100 GPU.", "r²SCAN+SOC single point with density of states (12 atoms, 64 k-points, 512-point k-mesh for the density of states): 93 s on 16 vCPUs (Intel Xeon).", "r²SCAN+SOC single point with band energies (12 atoms, 64 k-points, bands at 15 k-points): 3 s on one H100 GPU.", "Together these used 92 vCPU-minutes and 15 s of an H100."]}}